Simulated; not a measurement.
{"material": "amorphous SiO₂/largely crystalline HfO₂ with an oxide layer of Pb", "family": "dipole layers between amorphous silica and largely crystalline hafnia", "design": {"dopant": "Pb", "codopant": null, "share": 50}, "added_cations_1e14_per_cm2": {"Pb": 7.26}, "method": "Learned potentials made this structure. NEP89 quenched the two films, and PET-MAD relaxed them, and then, with every mass set to 25 u, melted the middle of the stack at 5000 K, held it at 3200 K for 4.5 ps, cooled it to 1400 K in 9 ps and then to 100 K, and relaxed it. r²SCAN at 500 eV (PAW, Γ point, dipole correction) then relaxed it for up to 12 steps, towards 0.12 eV/Å. Atoms tagged 0 stayed where the potentials put them, and those tagged 2 moved as one body. The undoped stacks' and crystalline oxides' values were calculated beforehand in the DFT code, with the same PAW files. A threshold shift is the vacuum step of a blank, which is the same stack with a layer of HfO₂, less this stack's.", "check_against_measurements": "This method missed its check: for six elements, differences between mean shifts were 0.32 V off, where 0.25 was allowed and predicting no change gives 0.44. That supports a large change's direction, and not its size. The other quantities are unchecked. No measured shift was compared for Pb.", "limits": "There is no silicon channel, gate metal or fixed charge, and the layer was put at the interface by hand. The potentials have no explicit long-range electrostatics. PET-MAD's energies favour large dipoles more than r²SCAN's do, so it probably exaggerates differences between layers. The slab's free faces can set its gap. The melt's height is fixed by an assumed volume for each oxide, which the added thickness mostly repeats.", "note": "This is one small glass. Its step scatters from glass to glass by 0.6 to 1.2 V, depending on the layer, so only the mean of many is a prediction. A state's shares are as the DFT code divides it among the atoms, and another division would give other shares.", "zero_of_the_shifts": "The blank only adds HfO₂ to HfO₂, which should shift nothing, yet its vacuum step lies 0.26 ± 0.05 V from that of the stack with no layer, for an unknown cause. So the zero of these shifts is unsure by about that much, and those from the blank were mostly more negative than the measured ones.", "threshold_shift_of_all_cells_V": {"mean": -0.876, "standard_error": 0.071, "cells": 128, "mean_from_the_stack_with_no_layer": -0.611}, "r2SCAN": {"vacuum_step_hafnia_less_silica_eV": -0.285, "slab_gap_eV": 3.366, "highest_filled_state_shares": {"O": 0.78, "Si": 0.0, "Hf": 0.05, "Pb": 0.17}, "lowest_empty_state_shares": {"O": 0.44, "Si": 0.0, "Hf": 0.45, "Pb": 0.11}, "threshold_shift_V": -1.621, "largest_force_left_eV_per_angstrom": 0.092, "dopants": {"Pb": {"effective_coordination_number": 3.98, "oxygen_bond_angstrom": 2.395, "share_of_its_oxygens_on_Si": 0.15, "share_of_its_oxygens_on_Hf": 0.88}}, "Si_O_Si_bridges": 45, "oxygens_on_one_Si": 6, "O_O_bonds": 0}, "structure_from_the_learned_potentials": {"cell_angstrom": [10.5, 10.5, 30.0], "elements": "O O O O O Si O Si O O O O Si O Si O Si O Si O O O O Si O Si Si Si O Si O O O Si O Si Si O Si Si O O Si O O Si O Si O O O O O O O Si Si O O O O Si O O O O O O Si O O Si O Hf O O O O Hf Hf O O Hf O O Hf O O Hf O Hf O O O O O Hf O Hf O O O O O O O Hf O O O Hf Hf Hf O O Hf O Hf Hf O O O Hf Hf Hf O O O O O O Hf Hf Hf O O Hf O O O O O O Hf Pb O O O O Pb O O Pb Pb Pb Pb O O Pb Pb", "tags": "0001011101010110011000000001011011100000001011011100110001011111101111011222212112112211212122221211222212212112211212122211112221121112111112121111111111111111", "positions_angstrom": [[1.98, 3.914, 8.147], [7.871, 2.614, 8.265], [5.545, 5.747, 6.769], [5.21, 7.951, 10.643], [4.013, 0.08, 6.189], [5.096, 1.79, 13.225], [1.216, 3.042, 11.967], [1.008, 4.645, 11.851], [9.98, 6.447, 5.387], [1.25, 1.96, 18.199], [4.756, 4.007, 8.537], [9.906, 3.55, 15.696], [0.583, 4.335, 8.877], [6.804, 9.87, 10.155], [3.989, 8.581, 11.545], [0.914, 9.46, 9.127], [7.845, 2.907, 6.65], [8.6, 1.284, 15.245], [2.152, 10.351, 9.69], [8.814, 4.104, 6.129], [8.344, 1.584, 5.815], [6.611, 7.559, 8.446], [1.002, 4.284, 5.733], [5.262, 9.753, 6.805], [1.362, 9.98, 6.613], [8.335, 0.04, 6.337], [10.143, 5.045, 6.228], [9.657, 2.348, 14.598], [5.351, 8.254, 6.182], [5.788, 4.71, 12.393], [6.148, 1.045, 12.199], [2.798, 0.661, 8.441], [8.878, 2.934, 13.258], [6.738, 0.902, 10.672], [5.739, 1.895, 9.844], [9.176, 7.733, 6.026], [5.084, 4.227, 6.967], [10.095, 8.07, 7.322], [2.203, 3.553, 6.559], [0.196, 9.522, 7.678], [6.27, 3.27, 6.399], [4.989, 9.603, 8.392], [2.474, 2.129, 11.554], [9.394, 0.018, 7.592], [8.282, 1.396, 10.485], [4.888, 3.272, 9.928], [2.123, 1.965, 6.254], [3.242, 6.337, 13.168], [10.071, 5.09, 12.474], [5.58, 4.426, 10.84], [6.756, 10.362, 6.676], [8.835, 9.25, 5.408], [2.997, 7.378, 11.97], [4.378, 9.371, 12.878], [10.26, 2.956, 9.049], [2.582, 0.539, 6.841], [6.294, 7.138, 6.899], [3.203, 9.432, 10.435], [7.734, 7.048, 6.218], [4.852, 5.86, 13.071], [8.518, 3.891, 10.707], [8.708, 4.219, 12.293], [7.356, 5.074, 12.693], [2.238, 5.141, 12.757], [1.717, 0.896, 10.847], [10.331, 5.324, 7.83], [3.439, 2.942, 10.555], [0.957, 5.055, 10.281], [8.754, 2.69, 9.619], [5.396, 3.38, 13.206], [3.7, 4.014, 6.151], [5.919, 8.714, 9.401], [8.071, 8.931, 16.455], [1.878, 7.062, 23.085], [5.376, 0.38, 24.613], [0.128, 0.693, 22.786], [5.374, 3.187, 24.551], [3.849, 1.095, 18.517], [8.879, 1.812, 23.08], [2.052, 0.049, 17.779], [2.235, 9.529, 19.639], [1.876, 0.38, 24.608], [5.046, 1.199, 16.82], [1.925, 7.309, 20.979], [5.379, 8.44, 24.559], [5.379, 7.064, 23.089], [6.834, 4.678, 19.847], [0.064, 7.551, 18.963], [3.629, 9.728, 24.184], [5.046, 9.074, 19.065], [0.129, 9.73, 24.182], [1.757, 1.888, 20.903], [3.627, 0.694, 22.793], [8.878, 5.627, 24.61], [5.373, 5.626, 24.612], [7.132, 8.472, 22.608], [6.303, 8.641, 17.47], [0.127, 5.946, 22.79], [3.115, 6.846, 16.651], [8.778, 6.299, 20.976], [1.876, 5.626, 24.606], [3.627, 5.947, 22.79], [1.874, 3.187, 24.545], [7.127, 5.948, 22.797], [5.339, 1.747, 20.974], [3.621, 3.216, 22.595], [0.125, 4.476, 24.175], [5.384, 7.092, 20.965], [0.127, 8.467, 22.604], [6.419, 6.518, 18.14], [10.449, 1.935, 19.799], [3.624, 4.476, 24.176], [5.376, 1.812, 23.084], [8.743, 2.155, 21.007], [8.998, 1.808, 18.236], [7.129, 9.73, 24.188], [6.756, 0.387, 17.694], [1.876, 1.812, 23.077], [7.13, 6.967, 20.011], [1.881, 8.438, 24.554], [8.876, 3.188, 24.549], [0.122, 3.218, 22.592], [8.724, 0.284, 16.92], [3.614, 2.184, 20.196], [0.508, 8.767, 20.405], [0.625, 1.696, 14.401], [7.126, 3.221, 22.598], [7.128, 0.697, 22.799], [8.879, 8.439, 24.562], [9.756, 3.996, 19.57], [2.298, 8.683, 16.868], [7.126, 4.477, 24.181], [8.324, 4.209, 20.98], [3.767, 8.087, 20.161], [10.132, 10.472, 19.956], [8.882, 0.381, 24.61], [5.151, 4.774, 18.424], [2.934, 0.959, 16.146], [3.694, 3.987, 19.478], [5.645, 7.491, 15.763], [5.325, 1.325, 14.723], [3.636, 8.47, 22.603], [5.773, 3.101, 17.494], [8.879, 7.066, 23.09], [1.368, 5.521, 19.45], [3.468, 1.63, 12.79], [1.53, 5.777, 17.07], [3.632, 6.679, 18.729], [0.144, 10.164, 17.041], [6.276, 5.502, 15.466], [7.686, 8.613, 19.187], [5.069, 9.763, 16.262], [1.678, 3.266, 16.226], [10.407, 7.797, 16.764], [6.156, 9.26, 14.286], [7.062, 0.298, 20.144], [2.942, 6.852, 14.628], [4.384, 5.188, 16.594], [8.477, 3.804, 17.54], [2.12, 10.418, 14.355]]}, "structure_after_r2SCAN": {"cell_angstrom": [10.5, 10.5, 30.0], "elements": "O O O O O Si O Si O O O O Si O Si O Si O Si O O O O Si O Si Si Si O Si O O O Si O Si Si O Si Si O O Si O O Si O Si O O O O O O O Si Si O O O O Si O O O O O O Si O O Si O Hf O O O O Hf Hf O O Hf O O Hf O O Hf O Hf O O O O O Hf O Hf O O O O O O O Hf O O O Hf Hf Hf O O Hf O Hf Hf O O O Hf Hf Hf O O O O O O Hf Hf Hf O O Hf O O O O O O Hf Pb O O O O Pb O O Pb Pb Pb Pb O O Pb Pb", "tags": "0001011101010110011000000001011011100000001011011100110001011111101111011222212112112211212122221211222212212112211212122211112221121112111112121111111111111111", "positions_angstrom": [[1.98, 3.914, 8.147], [7.871, 2.614, 8.265], [5.545, 5.747, 6.769], [5.26, 7.939, 10.649], [4.013, 0.08, 6.189], [5.094, 1.668, 13.236], [1.188, 2.93, 11.906], [0.999, 4.532, 11.846], [9.98, 6.447, 5.387], [1.13, 1.556, 18.074], [4.756, 4.007, 8.537], [9.859, 3.154, 15.647], [0.583, 4.335, 8.877], [6.849, 9.848, 10.107], [3.947, 8.473, 11.471], [0.914, 9.46, 9.127], [7.845, 2.907, 6.65], [8.59, 0.888, 15.073], [2.177, 10.306, 9.675], [8.814, 4.104, 6.129], [8.344, 1.584, 5.815], [6.611, 7.559, 8.446], [1.002, 4.284, 5.733], [5.262, 9.753, 6.805], [1.362, 9.98, 6.613], [8.335, 0.04, 6.337], [10.143, 5.045, 6.228], [9.626, 2.013, 14.489], [5.351, 8.254, 6.182], [5.821, 4.572, 12.428], [6.13, 0.964, 12.16], [2.798, 0.661, 8.441], [8.86, 2.724, 13.197], [6.743, 0.869, 10.645], [5.736, 1.833, 9.788], [9.176, 7.733, 6.026], [5.084, 4.227, 6.967], [10.095, 8.07, 7.322], [2.203, 3.553, 6.559], [0.196, 9.522, 7.678], [6.27, 3.27, 6.399], [4.989, 9.603, 8.392], [2.498, 2.056, 11.562], [9.394, 0.018, 7.592], [8.287, 1.371, 10.464], [4.886, 3.211, 9.91], [2.123, 1.965, 6.254], [3.267, 6.2, 13.051], [10.087, 4.943, 12.545], [5.627, 4.287, 10.87], [6.756, 10.362, 6.676], [8.835, 9.25, 5.408], [3.028, 7.19, 11.805], [4.211, 9.282, 12.822], [10.26, 2.956, 9.049], [2.582, 0.539, 6.841], [6.294, 7.138, 6.899], [3.198, 9.284, 10.312], [7.734, 7.048, 6.218], [4.873, 5.75, 13.023], [8.536, 3.856, 10.72], [8.724, 4.076, 12.328], [7.383, 4.928, 12.748], [2.284, 4.977, 12.693], [1.785, 0.786, 10.881], [10.331, 5.324, 7.83], [3.435, 2.878, 10.532], [0.922, 5.027, 10.298], [8.759, 2.675, 9.62], [5.426, 3.26, 13.272], [3.7, 4.014, 6.151], [5.93, 8.711, 9.397], [7.903, 8.538, 16.285], [1.773, 6.52, 22.929], [5.27, -0.164, 24.457], [0.022, 0.15, 22.631], [5.269, 2.644, 24.395], [3.732, 0.715, 18.436], [8.773, 1.269, 22.924], [1.971, -0.333, 17.689], [2.122, 9.056, 19.513], [1.77, -0.163, 24.452], [4.959, 0.885, 16.771], [1.808, 6.793, 20.806], [5.274, 7.897, 24.403], [5.274, 6.521, 22.934], [6.748, 4.24, 19.727], [-0.026, 7.117, 18.742], [3.523, 9.185, 24.028], [4.931, 8.674, 18.997], [0.024, 9.187, 24.027], [1.662, 1.372, 20.763], [3.522, 0.151, 22.637], [8.773, 5.084, 24.454], [5.268, 5.083, 24.457], [7.026, 7.929, 22.452], [6.181, 8.307, 17.401], [0.022, 5.403, 22.635], [3.174, 6.555, 16.474], [8.685, 5.857, 20.829], [1.771, 5.083, 24.45], [3.522, 5.404, 22.634], [1.769, 2.644, 24.39], [7.022, 5.404, 22.642], [5.246, 1.258, 20.835], [3.516, 2.673, 22.44], [0.02, 3.933, 24.019], [5.27, 6.581, 20.806], [0.022, 7.924, 22.449], [6.346, 6.099, 18.01], [10.356, 1.474, 19.68], [3.518, 3.934, 24.021], [5.271, 1.269, 22.928], [8.63, 1.678, 20.855], [8.9, 1.346, 18.099], [7.024, 9.187, 24.033], [6.67, 0.006, 17.575], [1.771, 1.268, 22.921], [7.045, 6.542, 19.888], [1.776, 7.895, 24.398], [8.771, 2.645, 24.393], [0.017, 2.675, 22.436], [8.663, -0.14, 16.743], [3.516, 1.792, 20.134], [0.39, 8.276, 20.237], [0.602, 1.404, 14.241], [7.02, 2.678, 22.442], [7.022, 0.154, 22.643], [8.774, 7.896, 24.406], [9.662, 3.537, 19.476], [2.246, 8.339, 16.752], [7.02, 3.934, 24.026], [8.22, 3.749, 20.868], [3.654, 7.636, 20.059], [10.045, 9.998, 19.794], [8.777, -0.162, 24.454], [5.028, 4.393, 18.355], [2.848, 0.609, 16.055], [3.585, 3.592, 19.408], [5.317, 7.144, 15.827], [5.314, 1.111, 14.701], [3.531, 7.927, 22.447], [5.7, 2.732, 17.442], [8.774, 6.523, 22.934], [1.29, 5.111, 19.15], [3.482, 1.577, 12.789], [1.523, 5.502, 16.781], [3.548, 6.264, 18.586], [0.076, 9.783, 16.846], [6.281, 5.24, 15.563], [7.591, 8.188, 19.065], [4.968, 9.458, 16.14], [1.636, 2.881, 16.11], [10.437, 7.38, 16.519], [5.997, 8.924, 14.244], [7.023, -0.091, 20.001], [2.902, 6.782, 14.468], [4.304, 4.759, 16.485], [8.401, 3.37, 17.455], [2.03, 10.046, 14.283]]}, "run_times": ["melt and quench of 2 cells with the learned potential PET-MAD, 64 runs (160 atoms): 1,930 to 5,071 s each on 4 vCPUs (AMD EPYC, Intel Xeon).", "r²SCAN relaxation, 128 runs (160 atoms): 90 to 915 s each on 16 vCPUs (AMD EPYC, Intel Xeon).", "HSE06 single point, 4 runs (160 atoms): 415 to 471 s each on 16 vCPUs (AMD EPYC)."]}